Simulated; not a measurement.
{"formula": "SrLaPSe", "space_group": "R3m", "property": "piezoelectric response", "method": {"name": "r²SCAN+rVV10, from the Berry phases and stresses of strained cells, the Born charges and the vibrations at Γ, at 0 K, with the response to a field in r²SCAN", "program": "dft", "known_error": "In our tests of r²SCAN on three crystals like wurtzite, d₃₃ was 2 to 20% from the measured one, and a soft crystal's coefficients, or those whose electrons' and atoms' parts largely cancel, can be much further off."}, "notes": ["The coefficients are the independent ones of one domain, in Voigt's notation, with x along a and y in the plane of a and b. e is for a held strain, and d for a free crystal. Both change sign in the inverted crystal.", "The remaining notes are on the crystal's structure and ground state.", "The gap in r²SCAN+rVV10 is typically 20 to 30% too narrow, by our tests."], "values": {"largest_longitudinal_e_C_per_m2": 0.25, "largest_longitudinal_d_pC_per_N": 2.3, "largest_shear_d_pC_per_N": 4.7, "size_of_hydrostatic_d_pC_per_N": 0.2, "largest_longitudinal_g_mV_m_per_N": 14.2, "largest_thickness_coupling_k2_percent": 0.3, "largest_shear_thickness_coupling_k2_percent": 0.6, "largest_clamped_film_e31f_C_per_m2": 0.22, "largest_harvesting_figure_GPa": 0.32, "e_C_per_m2": {"e15": -0.21, "e22": 0.13, "e31": -0.04, "e33": 0.04}, "d_pC_per_N": {"d15": -4.3, "d22": 0.9, "d31": -0.5, "d33": 0.8}, "elastic_constants_GPa": {"C11": 109, "C12": 31.3, "C13": 38.6, "C33": 93.5, "C44": 44.7, "C14": 12.7}}, "structure": {"cell": {"a": 4.346, "c": 21.43}, "sites": [["Sr", "3a", 0, 0, 0], ["La", "3a", 0, 0, 0.4901], ["P", "3a", 0, 0, 0.7523], ["Se", "3a", 0, 0, 0.2444]], "relaxed_in": "r²SCAN+rVV10", "starting_structure": "a calculated one from the Alexandria database"}, "ground_state": {"method": "r²SCAN+rVV10", "program": "dft", "energy_above_hull_meV_per_atom": 65, "magnetic_order": "none"}, "notes_on_the_results": {"notes": ["The longitudinal e is largest in size along (x, y, z) = (0.00, −0.89, 0.45), at −0.25 C/m². Of that, +0.14 comes from the electrons with the atoms held, and −0.39 from the atoms' shifts, to which the vibration at 208 cm⁻¹ (90% P, by kinetic energy) gives −0.37.", "A plate's most nearly longitudinal thickness vibration has a coupling k² of up to 0.3%, with the plate's normal along (x, y, z) = (0.00, −0.91, 0.42). Along it, the static permittivity with the cell held is 18.4, and the stiffness against stretching is 130 GPa. A shear thickness vibration's k² is up to 0.6%, with the normal along a. Its motion is along (x, y, z) = (0.00, 0.62, 0.78), with an e of 0.25 C/m² in size and a stiffness at zero field of 54.8 GPa. The static permittivity along that normal is 19.2.", "In a film that its substrate holds in the plane, the transverse coefficient e₃₁,f, which is the charge on its faces for a stretch in the plane, is up to 0.22 C/m² in size, with the film's normal along (x, y, z) = (0.00, 0.73, 0.68). With that normal, e₃₁,f is +0.22 C/m² for a stretch along (x, y, z) = (0.00, −0.68, 0.73), against −0.06 for one across that. Of the +0.22, −0.08 comes from the electrons with the atoms held, and +0.30 from the atoms' shifts, to which the vibration at 208 cm⁻¹ (90% P, by kinetic energy) gives +0.30. The harvesting figure e₃₁,f²/ε is up to 0.32 GPa, with the normal along (x, y, z) = (0.00, 0.72, 0.69), where the film's relative permittivity is 16.9.", "In size, the largest longitudinal d is 2.3 pC/N, along (x, y, z) = (0.00, −0.88, 0.47). The largest voltage coefficient g of a plate with electrodes on its faces, which is d over the free crystal's permittivity, both along its normal, is 14.2 mV m/N, along (x, y, z) = (0.00, −0.87, 0.50). The largest shear coefficient of any cut is 4.7 pC/N in size, with the field along a, and the shear in a plane that contains the field. The hydrostatic coefficient, which is the polarisation that an equal pressure on all sides gives, is 0.2 pC/N in size. For a field along the polar axis, in whichever sense gives the larger result, the least of the three principal strain coefficients is −0.5 pC/N. That is no further from zero than its error of 0.8 pC/N, so its sign isn't settled."]}, "run_times": {"this_property": ["r²SCAN+rVV10 finite-difference Γ-point phonons with their ground state (4 atoms, 196 k-points): 20 s on 16 vCPUs (Intel Xeon).", "r²SCAN DFPT permittivity and Born charges with their ground state (4 atoms, 196 k-points, further k-points of its own for the field's response): 64 s on 4 vCPUs (Intel Xeon).", "r²SCAN+rVV10 single point with Berry-phase polarisation, 5 runs (4 atoms, 8×8×8 k-mesh): 15 to 34 s each on 4 vCPUs (Intel Xeon), summing to 2.2 min.", "Together these used 19 vCPU-minutes."]}}